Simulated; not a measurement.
{"formula": "CdGa4As4Se", "space_group": "R3m", "property": "infrared spectrum", "method": {"name": "r²SCAN, from the harmonic vibrations at Γ and the Born charges", "program": "dft", "known_error": "In our tests of r²SCAN on 200 measured infrared and Raman lines of 41 crystals, half of the frequencies were within 1.6% and nine in ten within 7%, soft ones worst, but no intensity was compared with a measurement."}, "notes": ["By symmetry, the optical modes are 9A1 + 9E, seen in both Raman and infrared spectra.", "Only a few kinds of bond are examined in naming a mode's motion, so it may also stretch others.", "The lines are at their harmonic, transverse frequencies. Stability away from Γ wasn't calculated. Intensities are areas, averaged over directions and for a mole of the formula as it's written. A relative one has the largest as 100. Brackets give the direction of the field that is absorbed. Only the main shares of the kinetic energy are given."], "structure": {"cell": {"a": 4.042, "c": 50.452}, "sites": [["Cd", "3a", 0, 0, 0], ["Ga", "3a", 0, 0, 0.1964], ["Ga", "3a", 0, 0, 0.4004], ["Ga", "3a", 0, 0, 0.5941], ["Ga", "3a", 0, 0, 0.7984], ["As", "3a", 0, 0, 0.0513], ["As", "3a", 0, 0, 0.2453], ["As", "3a", 0, 0, 0.4493], ["As", "3a", 0, 0, 0.8473], ["Se", "3a", 0, 0, 0.6422]], "relaxed_in": "r²SCAN", "starting_structure": "a calculated one from the Materials Project"}, "values": {"infrared_active_lines": 18, "strongest_line_cm-1": 261, "its_intensity_km_per_mol": 847, "total_intensity_km_per_mol": 1934, "highest_polar_longitudinal_frequency_cm-1": 280, "lines": [{"frequency_cm-1": 35, "symmetry": "E (⊥ c)", "relative_intensity": 0, "raman_active": true, "kinetic_energy": "Cd 45%, Se 24%, As 16%"}, {"frequency_cm-1": 41, "symmetry": "E (⊥ c)", "relative_intensity": 0, "raman_active": true, "kinetic_energy": "As 49%, Ga 48%"}, {"frequency_cm-1": 54, "symmetry": "E (⊥ c)", "relative_intensity": 0, "raman_active": true, "kinetic_energy": "Ga 49%, As 48%"}, {"frequency_cm-1": 62, "symmetry": "E (⊥ c)", "relative_intensity": 0, "raman_active": true, "kinetic_energy": "Ga 51%, As 49%"}, {"frequency_cm-1": 97, "symmetry": "A1 (∥ c)", "relative_intensity": 0, "raman_active": true, "kinetic_energy": "As 40%, Cd 31%, Ga 26%"}, {"frequency_cm-1": 99, "symmetry": "A1 (∥ c)", "relative_intensity": 0, "raman_active": true, "kinetic_energy": "Ga 46%, As 35%, Se 17%"}, {"frequency_cm-1": 165, "symmetry": "E (⊥ c)", "relative_intensity": 18, "raman_active": true, "kinetic_energy": "Se 65%, Cd 35%"}, {"frequency_cm-1": 167, "symmetry": "A1 (∥ c)", "relative_intensity": 4, "raman_active": true, "kinetic_energy": "Ga 34%, Cd 29%, As 25%"}, {"frequency_cm-1": 181, "symmetry": "A1 (∥ c)", "relative_intensity": 0, "raman_active": true, "kinetic_energy": "Ga 48%, As 36%"}, {"frequency_cm-1": 224, "symmetry": "A1 (∥ c)", "relative_intensity": 11, "raman_active": true, "kinetic_energy": "As 75%, Cd 19%"}, {"frequency_cm-1": 243, "symmetry": "A1 (∥ c)", "relative_intensity": 2, "raman_active": true, "kinetic_energy": "Ga 52%, As 33%", "motion": "stretches Ga–As"}, {"frequency_cm-1": 251, "symmetry": "A1 (∥ c)", "relative_intensity": 56, "raman_active": true, "kinetic_energy": "Ga 54%, As 34%", "motion": "stretches Ga–As"}, {"frequency_cm-1": 251, "symmetry": "E (⊥ c)", "relative_intensity": 15, "raman_active": true, "kinetic_energy": "Ga 51%, As 49%", "motion": "stretches Ga–As"}, {"frequency_cm-1": 254, "symmetry": "E (⊥ c)", "relative_intensity": 0, "raman_active": true, "kinetic_energy": "As 51%, Ga 49%", "motion": "stretches Ga–As"}, {"frequency_cm-1": 257, "symmetry": "E (⊥ c)", "relative_intensity": 12, "raman_active": true, "kinetic_energy": "As 50%, Ga 50%", "motion": "stretches Ga–As"}, {"frequency_cm-1": 261, "symmetry": "E (⊥ c)", "relative_intensity": 100, "raman_active": true, "kinetic_energy": "Ga 51%, As 49%", "motion": "stretches Ga–As"}, {"frequency_cm-1": 267, "symmetry": "A1 (∥ c)", "relative_intensity": 10, "raman_active": true, "kinetic_energy": "Ga 50%, As 49%", "motion": "stretches Ga–As"}, {"frequency_cm-1": 272, "symmetry": "A1 (∥ c)", "relative_intensity": 0, "raman_active": true, "kinetic_energy": "Ga 53%, As 35%", "motion": "stretches Ga–As"}]}, "ground_state": {"method": "r²SCAN", "program": "dft", "energy_above_hull_meV_per_atom": 24, "magnetic_order": "none"}, "notes_on_the_results": {"notes": ["The Born charges, as means over directions and each element's atoms, are 2.20 for Cd, 2.21 for Ga, −2.12 for As and −2.58 for Se. A line's dipole needn't follow from the mean Born charges, since their principal values run from 1.90 to 2.80 for Ga and from −3.82 to −1.96 for Se.", "The remaining notes are on the crystal's structure and ground state.", "At its size, the gap in r²SCAN is typically 20 to 40% too narrow, by our tests, and can be under half the real one."]}, "run_times": {"this_property": ["r²SCAN DFPT Γ-point phonons, permittivity and Born charges with their ground state (10 atoms, 196 k-points, further k-points of its own for the field's response): 2.5 min on 16 vCPUs (AMD EPYC)."]}}